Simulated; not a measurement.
{"formula": "Nb8Sn2Ge", "space_group": "C2/m", "property": "electric field gradients and quadrupole couplings", "method": {"name": "r²SCAN", "program": "dft", "known_error": "In our tests on 74 crystals, 83 quadrupole couplings of various elements lay typically 10% from the measured ones, and within 25% four times in five, though small ones can be far off."}, "notes": ["The gradients are for atoms at rest. Vzz is the tensor's principal value of largest size. A coupling is the size of eQVzz/h, for the isotope's tabulated quadrupole moment Q (Stone, IAEA, INDC(NDS)-0833, 2021). A site's number counts its element's sites in the structure's order.", "Spin–orbit coupling is left out, which can move the gradients at and beside Sn. In our tests it moved some heavy elements' by next to nothing, and Bi's in Bi₂Se₃ by over half."], "caution": "Some of these results are doubtful; see the notes after them.", "structure": {"cell": {"a": 15.906, "b": 4.845, "c": 5.261, "beta": 94.81}, "sites": [["Nb", "4i", 0.0865, 0, 0.5225], ["Nb", "4i", 0.1718, 0, 0.0994], ["Nb", "4i", 0.2665, 0, 0.6627], ["Nb", "4i", 0.4557, 0, 0.7467], ["Sn", "4i", 0.3535, 0, 0.2075], ["Ge", "2a", 0, 0, 0]], "relaxed_in": "r²SCAN", "starting_structure": "a calculated one from the Alexandria database"}, "values": {"sites": {"Nb1": {"Vzz_1e21_V_per_m2": 3.62, "asymmetry": 0.81, "Vzz_axis": "along its bonds to Ge and Nb", "isotope": "93Nb", "quadrupole_coupling_size_MHz": 28.0, "highest_NQR_line_MHz": 4.41}, "Nb2": {"Vzz_1e21_V_per_m2": -6.08, "asymmetry": 0.48, "Vzz_axis": "along c", "isotope": "93Nb", "quadrupole_coupling_size_MHz": 47.1, "highest_NQR_line_MHz": 7.69}, "Nb3": {"Vzz_1e21_V_per_m2": -3.25, "asymmetry": 0.5, "Vzz_axis": "at 77° to its shortest bond (to Nb)", "isotope": "93Nb", "quadrupole_coupling_size_MHz": 25.1, "highest_NQR_line_MHz": 4.1}, "Nb4": {"Vzz_1e21_V_per_m2": 4.61, "asymmetry": 0.32, "Vzz_axis": "at 87° to its shortest bond (to Ge)", "isotope": "93Nb", "quadrupole_coupling_size_MHz": 35.7, "highest_NQR_line_MHz": 5.89}, "Sn": {"Vzz_1e21_V_per_m2": 1.73, "asymmetry": 0.4}, "Ge": {"Vzz_1e21_V_per_m2": -5.43, "asymmetry": 0.39, "isotope": "73Ge", "quadrupole_coupling_size_MHz": 25.7, "highest_NQR_line_MHz": 4.23}}}, "ground_state": {"method": "r²SCAN", "program": "dft", "energy_above_hull_meV_per_atom": 112, "magnetic_order": "none"}, "notes_on_the_results": {"notes": ["By Löwdin's projections, Nb1's d orbitals hold 4.35 electrons, and dxy + dx²−y² − (dxz + dyz)/2 − dz² is +0.09, with z along the axis of Vzz; Nb2's d orbitals hold 4.42 electrons, and dxy + dx²−y² − (dxz + dyz)/2 − dz² is −0.18, with z along the axis of Vzz; Nb4's d orbitals hold 4.31 electrons, and dxy + dx²−y² − (dxz + dyz)/2 − dz² is +0.15, with z along the axis of Vzz. These counts move charge from anions to cations, so they compare only between sites with like neighbours, and to about 0.03 electron. A positive imbalance makes Vzz more positive, but uneven p orbitals, which aren't counted, often outweigh it.", "At Sn and Ge, a coarser mesh of k-points may change the gradient by up to a quarter, or by 0.04 × 10²¹ V/m² where it is small.", "Where the asymmetry is near 1, Vzz's sign and axis say little."]}, "run_times": {"this_property": ["r²SCAN single point with electric field gradients, 2 runs (11 atoms): 8 s (420 k-points) and 14 s (972 k-points) on 16 vCPUs (AMD EPYC).", "r²SCAN single point (11 atoms, 420 k-points): 19 s on 16 vCPUs (Intel Xeon).", "Together these used 11 vCPU-minutes."]}}